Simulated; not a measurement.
{"formula": "TaCl3", "space_group": "C2/m", "property": "magnetic order and moments", "units": {"net spin moment": "μB per formula unit", "spin moment of Ta": "μB"}, "notes": ["An atom's calculated moment is the spin within a sphere whose radius is about 0.4 of its shortest bond. That isn't what is measured: in an ionic crystal it leaves out part of the ion's spin, a tenth in one test. So no difference from a measured moment is worked out.", "A ground state's magnetic order is among collinear orders.", "A ground state's net spin moment is of the spins alone.", "A ground state's spin moment of Ta is of the spin within an atomic sphere.", "A hybrid's magnetic order is among a few collinear orders from r²SCAN's search.", "The starting structure is a calculated one from the Alexandria database, with 8 atoms in the primitive cell.", "We have no measured structure of TaCl₃. This layered one is hypothetical, and may not be the solid that was measured.", "Each ground state has the lowest of a few collinear magnetic orders, which needn't be the real crystal's.", "A method without structure_from relaxed the crystal itself. Its time sums all of its runs on this crystal, with any search of magnetic orders. A method with structure_from starts from that ground state, whose runs its time leaves out, and so does one with relaxed_again_from, which then relaxes the crystal by its own method. Runs on elements and free atoms, which many crystals share, are mostly left out too. Machines differ, so like runs' times can differ severalfold. K-points are counted before symmetry."], "caution": "Some of these results are doubtful; see the notes after them.", "calculated": {"the local density approximation": [{"method": "LDA", "program": "our DFT code", "values": {"magnetic order": "none", "net spin moment": 0.0, "spin moment of Ta": 0.0}, "vCPU_hours": 0.39, "longest_run": "Our DFT code, LDA relaxation (8 atoms, 216 k-points, 9 steps): 35 s on 16 vCPUs (Intel Xeon)"}], "GGAs": [{"method": "AM05", "program": "VASP 6.6.1", "caution": "Some of these results are doubtful; see the notes after them.", "values": {"magnetic order": "none", "net spin moment": 0.0, "spin moment of Ta": 0.0}}, {"method": "BLYP", "program": "our DFT code", "caution": "Some of these results are doubtful; see the notes after them.", "values": {"magnetic order": "none", "net spin moment": 0.0, "spin moment of Ta": 0.0}, "vCPU_hours": 0.53, "longest_run": "Our DFT code, BLYP relaxation, unconverged (8 atoms, 100 k-points, 30 steps): 2.6 min on 4 vCPUs (AMD EPYC)"}, {"method": "PBE", "program": "VASP 6.6.1", "values": {"magnetic order": "none", "net spin moment": 0.0, "spin moment of Ta": 0.0}}, {"method": "PBE", "program": "our DFT code", "values": {"magnetic order": "none", "net spin moment": 0.0, "spin moment of Ta": 0.0}, "vCPU_hours": 0.25, "longest_run": "Our DFT code, PBE relaxation (8 atoms, 100 k-points, 15 steps): 35 s on 4 vCPUs (AMD EPYC)"}, {"method": "PBEsol", "program": "our DFT code", "values": {"magnetic order": "none", "net spin moment": 0.0, "spin moment of Ta": 0.0}, "vCPU_hours": 0.24, "longest_run": "Our DFT code, PBEsol relaxation (8 atoms, 100 k-points, 10 steps): 24 s on 4 vCPUs (AMD EPYC)"}, {"method": "PBEsol", "program": "VASP 6.6.1", "values": {"magnetic order": "none", "net spin moment": 0.0, "spin moment of Ta": 0.0}}, {"method": "revPBE", "program": "our DFT code", "caution": "Some of these results are doubtful; see the notes after them.", "values": {"magnetic order": "none", "net spin moment": 0.0, "spin moment of Ta": 0.0}, "vCPU_hours": 0.27, "longest_run": "Our DFT code, revPBE relaxation (8 atoms, 100 k-points, 21 steps): 79 s on 4 vCPUs (AMD EPYC)"}, {"method": "RPBE", "program": "our DFT code", "values": {"magnetic order": "none", "net spin moment": 0.0, "spin moment of Ta": 0.0}, "vCPU_hours": 0.25, "longest_run": "Our DFT code, RPBE relaxation (8 atoms, 100 k-points, 20 steps): 58 s on 4 vCPUs (AMD EPYC)"}], "GGAs with dispersion forces": [{"method": "BEEF-vdW", "program": "VASP 6.6.1", "values": {"magnetic order": "none", "net spin moment": 0.0, "spin moment of Ta": 0.0}}, {"method": "optB86b-vdW", "program": "VASP 6.6.1", "values": {"magnetic order": "none", "net spin moment": 0.0, "spin moment of Ta": 0.0}}, {"method": "optB88-vdW", "program": "VASP 6.6.1", "values": {"magnetic order": "none", "net spin moment": 0.0, "spin moment of Ta": 0.0}}, {"method": "PBE+D3", "program": "our DFT code", "values": {"magnetic order": "none", "net spin moment": 0.0, "spin moment of Ta": 0.0}, "vCPU_hours": 0.21, "longest_run": "Our DFT code, PBE+D3 single point with band energies (8 atoms, 135 k-points, bands at 195 k-points): 31 s on 4 vCPUs (AMD EPYC)"}, {"method": "rev-vdW-DF2", "program": "VASP 6.6.1", "values": {"magnetic order": "none", "net spin moment": 0.0, "spin moment of Ta": 0.0}}, {"method": "revPBE+D3", "program": "our DFT code", "values": {"magnetic order": "none", "net spin moment": 0.0, "spin moment of Ta": 0.0}, "vCPU_hours": 0.24, "longest_run": "Our DFT code, revPBE+D3 single point with band energies (8 atoms, 150 k-points, bands at 210 k-points): 31 s on 4 vCPUs (AMD EPYC)"}, {"method": "rVV10", "program": "VASP 6.6.1", "values": {"magnetic order": "none", "net spin moment": 0.0, "spin moment of Ta": 0.0}}, {"method": "vdW-DF-cx", "program": "VASP 6.6.1", "values": {"magnetic order": "none", "net spin moment": 0.0, "spin moment of Ta": 0.0}}, {"method": "vdW-DF2", "program": "VASP 6.6.1", "values": {"magnetic order": "none", "net spin moment": 0.0, "spin moment of Ta": 0.0}}, {"method": "vdW-DF3-opt2", "program": "VASP 6.6.1", "values": {"magnetic order": "none", "net spin moment": 0.0, "spin moment of Ta": 0.0}}], "meta-GGAs": [{"method": "LAK", "program": "VASP 6.6.1", "qualified_as": {"net spin moment": "in its own antiferromagnetic order"}, "values": {"magnetic order": "antiferromagnetic", "net spin moment": 0.0, "spin moment of Ta": 0.35}}, {"method": "MS2", "program": "VASP 6.6.1", "values": {"magnetic order": "none", "net spin moment": 0.0, "spin moment of Ta": 0.0}}, {"method": "revTPSS", "program": "VASP 6.6.1", "values": {"magnetic order": "none", "net spin moment": 0.0, "spin moment of Ta": 0.0}}, {"method": "r²SCAN", "program": "our DFT code", "values": {"magnetic order": "none", "net spin moment": 0.0, "spin moment of Ta": 0.0}, "vCPU_hours": 0.23, "longest_run": "Our DFT code, r²SCAN single point (8 atoms, 63 k-points, spin-polarised, light settings): 16 s on 4 vCPUs (AMD EPYC)"}, {"method": "r²SCAN", "program": "VASP 6.6.1", "values": {"magnetic order": "none", "net spin moment": 0.0, "spin moment of Ta": 0.0}}, {"method": "r²SCAN", "program": "ABINIT 10.8.3", "values": {"magnetic order": "none", "net spin moment": 0.0, "spin moment of Ta": 0.0}}, {"method": "r²SCAN+D3", "program": "our DFT code", "values": {"magnetic order": "none", "net spin moment": 0.0, "spin moment of Ta": 0.0}, "vCPU_hours": 0.24, "longest_run": "Our DFT code, r²SCAN+D3 single point (8 atoms, 240 k-points): 20 s on 4 vCPUs (AMD EPYC)"}, {"method": "r²SCAN+D4", "program": "our DFT code", "values": {"magnetic order": "none", "net spin moment": 0.0, "spin moment of Ta": 0.0}, "vCPU_hours": 0.33, "longest_run": "Our DFT code, r²SCAN+D4 single point (8 atoms, 48 k-points, spin-polarised): 19 s on 4 vCPUs (AMD EPYC)"}, {"method": "r²SCAN+rVV10", "program": "our DFT code", "values": {"magnetic order": "none", "net spin moment": 0.0, "spin moment of Ta": 0.0}, "vCPU_hours": 0.28, "longest_run": "Our DFT code, r²SCAN+rVV10 relaxation (8 atoms, 60 k-points, 4 steps): 22 s on 4 vCPUs (AMD EPYC)"}, {"method": "r²SCAN-L", "program": "VASP 6.6.1", "values": {"magnetic order": "none", "net spin moment": 0.0, "spin moment of Ta": 0.0}}, {"method": "SCAN", "program": "VASP 6.6.1", "values": {"magnetic order": "none", "net spin moment": 0.0, "spin moment of Ta": 0.0}}], "hybrid functionals": [{"method": "B3LYP", "program": "our DFT code", "caution": "Some of these results are doubtful; see the notes after them.", "values": {"magnetic order": "none", "net spin moment": 0.0, "spin moment of Ta": 0.0}, "vCPU_hours": 2.0, "longest_run": "Our DFT code, B3LYP relaxation (8 atoms, 45 k-points, 23 steps): 2.4 min on 16 vCPUs (AMD EPYC)"}, {"method": "HSE06", "program": "our DFT code", "values": {"magnetic order": "none", "net spin moment": 0.0, "spin moment of Ta": 0.0}, "vCPU_hours": 1.6, "longest_run": "Our DFT code, HSE06 single point (8 atoms, 45 k-points, spin-polarised): 95 s on 16 vCPUs (AMD EPYC)"}, {"method": "HSE06+D3", "program": "our DFT code", "values": {"magnetic order": "none", "net spin moment": 0.0, "spin moment of Ta": 0.0}, "vCPU_hours": 1.4, "longest_run": "Our DFT code, HSE06+D3 single point (8 atoms, 45 k-points, spin-polarised): 96 s on 16 vCPUs (AMD EPYC)"}, {"method": "HSEsol", "program": "our DFT code", "values": {"magnetic order": "none", "net spin moment": 0.0, "spin moment of Ta": 0.0}, "vCPU_hours": 2.7, "longest_run": "Our DFT code, HSEsol relaxation (8 atoms, 45 k-points, 8 steps): 4.8 min on 16 vCPUs (AMD EPYC)"}, {"method": "PBE0", "program": "our DFT code", "values": {"magnetic order": "none", "net spin moment": 0.0, "spin moment of Ta": 0.0}, "vCPU_hours": 1.7, "longest_run": "Our DFT code, PBE0 relaxation (8 atoms, 45 k-points, 11 steps): 87 s on 16 vCPUs (AMD EPYC)"}, {"method": "r²SCAN0", "program": "our DFT code", "values": {"magnetic order": "none", "net spin moment": 0.0, "spin moment of Ta": 0.0}, "vCPU_hours": 1.5, "longest_run": "Our DFT code, r²SCAN0 single point (8 atoms, 45 k-points, spin-polarised): 2.0 min on 16 vCPUs (AMD EPYC)"}, {"method": "r²SCANh", "program": "our DFT code", "values": {"magnetic order": "none", "net spin moment": 0.0, "spin moment of Ta": 0.0}, "vCPU_hours": 1.3, "longest_run": "Our DFT code, r²SCANh single point (8 atoms, 45 k-points, spin-polarised): 82 s on 16 vCPUs (AMD EPYC)"}]}, "without_a_value": [{"methods": ["HSE06 in VASP"], "why": "It gave no result. The structure did not settle into a minimum in HSE06."}, {"methods": ["OFR2 in VASP"], "why": "Our set-up doesn't run it."}], "notes_on_the_results": {"notes_on_several_methods": [{"methods": ["AM05", "BLYP", "revPBE", "B3LYP"], "note": "Its relaxation moved far from the starting structure, so its bonding may differ from the real crystal's."}, {"methods": ["AM05", "BLYP", "revPBE", "B3LYP"], "note": "Its layers, chains or molecules are all but unbound in this functional, so its volume probably depends on where the relaxation stopped."}]}}